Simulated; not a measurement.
{"formula": "PuAm2O6", "space_group": "P-3m1", "property": "magnetic ground state among collinear orders", "method": {"name": "r²SCAN", "program": "dft", "known_error": "On compounds of Ce, Yb and the actinides in our tests, it told rightly whether a magnet has a net moment or is an antiferromagnet in 29 of 41, and gave moments to 30 of 43 that have no magnetic order."}, "notes": ["The moments are spins alone, and a site's is that within a sphere whose radius is about 0.4 of its atom's shortest bond.", "A label such as O1 counts that element's sites, in the structure's order.", "The values with spin–orbit coupling rest on a further run, with no atom moved and the spins started along c. All the others leave it out. A small change in an actinide's spin doesn't show that the coupling matters little.", "The polarisation is averaged over about 0.1 eV.", "Nearly all the compounds of Am from which the hull is built are copies of like elements' compounds, so a missing competing phase is likelier than usual.", "A partly filled 5f shell has several states in r²SCAN, and a calculation can end in one that is up to 0.1 eV per atom above the lowest, with another gap and another ranking of the magnetic orders. In our tests against measurement, r²SCAN bound trivalent americium too weakly, by about 0.8 eV for each Am atom, and tetravalent by 0.4. So it can make americium divalent where it really isn't.", "The moments on plutonium and americium are the spins alone, without the orbital moment, which opposes the spin and is usually as large or larger. The real moments on plutonium and americium, and their order, may be quite different, or they may vanish.", "The fillings of the 5f orbitals in these states weren't compared, so some of the difference between them may not be a coupling of the spins.", "r²SCAN can give a metal moments that are too large, or that the real one lacks, and can choose the wrong order."], "caution": "Some of these results are doubtful; see the notes after them.", "structure": {"cell": {"a": 3.816, "c": 9.29}, "sites": [["Pu", "1a", 0, 0, 0], ["Am", "2d", "1/3", "2/3", 0.333], ["O", "2c", 0, 0, 0.2436], ["O", "2d", "1/3", "2/3", 0.0766], ["O", "2d", "1/3", "2/3", 0.5843]], "relaxed_in": "r²SCAN", "starting_structure": "a guess, made by putting other elements into another crystal's structure, with its cell estimated from like compounds, by learned potentials and a fit to DFT's volumes"}, "values": {"magnetic_order": "ferromagnetic", "kind_of_order_is_decided_in_this_method": true, "net_moment_μB_per_formula_unit": 14.0, "magnetisation_T": 1.39, "site_moments_μB": {"Pu": 3.43, "Am": 4.96, "O1": -0.16, "O2": -0.09, "O3": -0.16}, "spin_polarisation_at_fermi_level_percent": 100, "whole_band_gap_of_the_insulating_spin_eV": 3.49, "with_spin_orbit": {"sizes_of_spin_moments_μB": {"Pu": 3.27, "Am": 4.74, "O": 0.11}, "net_spin_moment_μB_per_formula_unit": 13.53}, "without_it_on_the_same_k_points": {"sizes_of_spin_moments_μB": {"Pu": 3.43, "Am": 4.96, "O": 0.13}, "net_spin_moment_μB_per_formula_unit": 14.0}, "list_of_orders": [{"order": "parallel spins", "energy_meV_per_magnetic_atom": 0}, {"order": "spins opposed in none of the Am–Pu pairs at 3.80 Å and 1/3 of the Am–Am pairs at 3.81 Å", "energy_meV_per_magnetic_atom": 31}, {"order": "spins opposed in 1/6 of the Am–Pu pairs at 3.80 Å and 28% of the Am–Am pairs at 3.81 Å", "energy_meV_per_magnetic_atom": 41}, {"order": "Am opposed to Pu (spins opposed in all of the Am–Pu pairs at 3.80 Å and none of the Am–Am pairs at 3.81 Å)", "energy_meV_per_magnetic_atom": 88}]}, "ground_state": {"method": "r²SCAN", "program": "dft", "energy_above_hull_meV_per_atom": 1}, "notes_on_the_results": {"notes": ["By their coarse meshes of k-points, the list's energies can be several meV off.", "One compound that might be among its lowest competing phases, Pu₉AmO₂₀ (structure by analogy, space group P-1, with 30 atoms in its primitive cell), went uncalculated, so the energy above the hull may be too low.", "This is the lowest state found from ten collinear starts. The list's distances and energies, per Pu or Am atom, are from rougher runs with fewer k-points, on the structure relaxed from parallel spins. With the two compared states relaxed and with the full k-points, the best other state lies 22 meV per Pu or Am atom higher. The list leaves out further states, from +78 up.", "It is a half-metal, with its gap in the minority spin. r²SCAN puts the filled 5f levels of plutonium and americium too high and the empty ones too low, which can close a gap, and then makes its magnetic order and spin polarisation unreliable. Such salts are usually insulators, so the real crystal may well have a gap.", "Spin–orbit coupling takes the ground state's density of states at the Fermi level from 0.66 to 0.84 per eV per atom. So large a change may come from a sharp peak, and is then unreliable."]}}